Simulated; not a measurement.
{"formula": "Ni2P", "space_group": "P-62m", "property": "relaxed structure and ground state", "method": {"name": "r²SCAN0", "program": "dft", "in_general": "The crystal is relaxed with density functional theory in a plane-wave PAW code, using r²SCAN0, a hybrid of r²SCAN with a quarter of exact exchange, with spin. DFT starts from a learned potential's guess (PET-MAD or PET-OMat) where that lies near the starting structure, and from the starting structure too where the guess goes far. A few collinear magnetic orders are tried wherever a moment survives, and the relaxation keeps the starting symmetry unless such an order lowers it. All this is at 0 K, for perfectly ordered crystals, without zero-point energy, spin–orbit coupling, a Hubbard U or long-range dispersion forces. Here r²SCAN relaxes each crystal first and searches its magnetic orders. r²SCAN0 then relaxes it again on a coarser k-mesh, and its energy is corrected to the usual mesh by the change that r²SCAN shows between the two. In HSE06, where we tested it, that leaves an error of about 2 meV per atom in an insulator, and up to 20 in a metal. Where both functionals give a crystal no moments and a gap of over 0.15 eV, and r²SCAN shows that the coarser mesh displaces its structure, that is corrected in the same way.", "caveats": ["Elemental Ni's magnetic order and energy are in doubt, since its d orbitals have several states. In our tests in HSE06, a ferromagnet of lower symmetry lay 0.05 eV per atom below the cubic one that was compared.", "In a magnetic alloy or element, r²SCAN0 has several states of the d orbitals, and one of lower symmetry may lie below this one. In our tests in HSE06 one did in four of eight such metals, by 0.04 to 0.21 eV per atom."]}, "notes": ["In a magnetic alloy or element, r²SCAN0 has several states of the d orbitals, and one of lower symmetry may lie below this one. In our tests in HSE06 one did in four of eight such metals, by 0.04 to 0.21 eV per atom.", "r²SCAN0 began from r²SCAN's result, and ran on a coarser k-mesh. Its energy is corrected to the usual mesh by the change that r²SCAN shows between the two, which in a metal leaves it uncertain by 5 to 20 meV per atom.", "Elemental Ni's magnetic order and energy are in doubt, since its d orbitals have several states. In our tests in HSE06, a ferromagnet of lower symmetry lay 0.05 eV per atom below the cubic one that was compared."], "caution": "Some of these results are doubtful; see the notes after them.", "structure": {"cell": {"a": 5.774, "c": 3.34}, "sites": [["Ni", "3f", 0.4107, 0, 0], ["Ni", "3g", 0.7465, 0, 0.5], ["P", "1a", 0, 0, 0], ["P", "2d", "1/3", "2/3", 0.5]], "relaxed_in": "r²SCAN0", "starting_structure": "a measured one from the Crystallography Open Database", "before_relaxation": {"space_group": "P-62m", "cell": {"a": 5.859, "c": 3.382}, "sites": [["Ni", "3f", 0.4043, 0, 0], ["Ni", "3g", 0.7425, 0, 0.5], ["P", "1a", 0, 0, 0], ["P", "2d", "1/3", "2/3", 0.5]]}}, "values": {"volume_Å3_per_atom": 10.71, "density_g_per_cm3": 7.67, "formation_energy_eV_per_atom": -0.443, "band_gap_eV": 0.0, "magnetic_order": "ferrimagnetic", "net_spin_moment_μB_per_formula_unit": 0.03, "largest_atomic_spin_moment_μB": 0.4}, "measured": ["Measured at an unlisted temperature: a = 5.859 Å and c = 3.382 Å (Arkiv foer Kemi 23, 335, 1965; COD 1537576). The relaxed volume is 4.1% smaller. In the measured cell, the relaxed fractional coordinates put every atom within 0.04 Å of its measured place."], "notes_on_the_results": {"notes": ["Relaxed Ni₂P: space group P-62m, 9 atoms in the primitive cell, 10.71 Å³ per atom, 7.67 g/cm³", "Neighbours: Ni1 has 5 P (1 at 2.37 and 4 at 2.41 Å) and 6 Ni (2 at 2.56 and 4 at 2.66 Å). Ni2 has 4 P (2 at 2.19 and 2 at 2.22 Å) and 8 Ni (2 at 2.53, 2 at 2.56 and 4 at 2.66 Å) [NiP₄ tetrahedron, angles 98 to 115°]. P1 has 9 Ni (6 at 2.22 and 3 at 2.37 Å) [PNi₉ tricapped trigonal prism]. P2 has 9 Ni (3 at 2.19 and 6 at 2.41 Å) [PNi₉ tricapped trigonal prism].", "Formation energy: −0.443 eV per atom, from fcc Ni (space group Fm-3m, antiferromagnetic in the lowest state that our search found in r²SCAN0, unlike the real metal) and black P (space group Cmce; measured enthalpies usually start from red P or else from white P, which lies higher).", "Magnetism: ferrimagnetic, with a net moment of 0.03 μB per formula unit (μ₀M = 0.010 T). Spins are parallel out to 2.53 Å, and opposed in all of the Ni1–Ni2 pairs at 2.56 Å and in all at 2.66 Å. The moments within atomic spheres, whose radii are about 0.4 of each atom's shortest bond and so grow with it, are Ni1 0.40, Ni2 −0.33, P2 −0.03 μB. r²SCAN gives smaller moments or none. These came from a start with parallel high spins in r²SCAN0, which ended 10 meV per atom below its run from r²SCAN's state, before any atom moved. Opposed spins of that size weren't tried, so they may lie lower.", "r²SCAN had relaxed the crystal to 10.89 Å³ per atom.", "Band gap (r²SCAN0): none, so it is a metal. The run keeps the crystal's symmetry, so it would miss a gap that needs orbitals or charges to order."]}, "run_times": {"this_calculation": ["r²SCAN single point, 16 runs (9 atoms): from 5 s (200 k-points) to 32 s (1,215 k-points, spin-polarised) on 4 vCPUs, summing to 4.1 min.", "r²SCAN single point, 2 runs (18 atoms, spin-polarised, light settings): 10 s (198 k-points) and 26 s (6×6×6 k-mesh) on 16 vCPUs.", "r²SCAN relaxation (9 atoms, 539 k-points, 6 steps): 27 s on 4 vCPUs (Intel Xeon Platinum 8259CL).", "r²SCAN0 single point, 3 runs (9 atoms, 200 k-points): from 57 s to 9.7 min (spin-polarised) on 16 vCPUs (AMD EPYC), summing to 20 min.", "r²SCAN0 relaxation, 2 runs (9 atoms, 200 k-points, 6 steps): 3.6 min and 26 min (spin-polarised) on 16 vCPUs.", "Together these used 14 vCPU-hours."]}}